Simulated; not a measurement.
{"subject": "A step of wet etching: the Si–H bond of SiH(SiH₃)₂–H, attacked in water by HF₂⁻, with 1 further water molecule", "context": "The cluster is a free molecule that stands for one site of silicon, with no lattice to hold it. The etchant is met in buffered and dilute HF. Clusters and etchants are crossed systematically, so this needn't be a workable etch, and one step's rate isn't a film's etch rate.", "cluster_smiles": "[SiH3][SiH:1]([SiH3])[H:2]", "etchant_smiles": "[F-:3].F", "numbered_atoms": "1 is the centre, 2 leaves it, and 3 or an atom like it attacks. Protons on N, O, S and halogens are free to move, so the names are of the starting forms.", "total_charge": -1, "method": {"search": "A learned potential (OrbMol-v2), with a correction for the solvent that we fitted to DFT, searched at random for the complexes, intermediates and saddles, with protons passing directly or by way of the other molecules. It kept only paths on which the named etchant breaks the named bond, though a water may bind the centre too, and which leave the cluster's other bonds whole. So an attack by another of the molecules, on another bond or on a capping group may be faster. Most of that search ran on a quicker network that we taught to copy the potential, which then refined the lowest. All structures are closed shells, so no path by way of radicals, or of the solid's own electrons and holes, was searched.", "structures_and_vibrations": "B3LYP-D4 in PySCF, in a C-PCM continuum of water with SMD's radii (but at least 2 Å for metals), then converged the lowest candidates, followed each saddle downhill to both its ends by relaxations in short steps, and gave the vibrations, by differences of its forces. Its basis is def2-SVP on H to F, and def2-TZVP on heavier atoms without the main groups' f functions, with diffuse functions on N, chalcogens and halogens. Every structure, vibration and energy here is from DFT or beyond. ", "energies": "Final energies are single points by PySCF, in the def2-TZVPD basis with density fitting, in SMD's continuum of water at 25 °C, with SMD18's radii for Br and I and at least 2 Å for each metal. Elements past Kr have def2's scalar-relativistic core potentials, and there is no other relativity, no spin–orbit coupling and no counterpoise correction. The second continuum is C-PCM, with 1.2 times the van der Waals radii (1.32 Å for H, and at least 2.4 Å for metals) and no surface tensions. The values in a vacuum are on the same structures. There most ions with two or more negative charges don't bind their last electrons, which only the basis holds in. CCSD(T) is a composite estimate of its basis limit in a vacuum, with ωB97M-V's solvation energy added: Hartree–Fock in quadruple zeta, MP2's correlation extrapolated from triple and quadruple zeta (both by PySCF), and Psi4's DLPNO-CCSD(T) less its local MP2 in triple zeta, with its normal cut-offs, but for a tight one on pairs and looser ones on triples. The bases are jun-cc-pV(n+d)Z for H, B to F and Al to Cl, cc-pwCVnZ for the d block, and aug-cc-pwCVnZ less its highest diffuse shell for the heavier p block, with core potentials from Cu on. The d block's outer cores and the heavier p block's d shells are correlated, and other cores are frozen. On 14 small reactions of ours, the local approximation was 0.014 eV (0.6% of their mean size) from canonical CCSD(T) on average, and at most 0.04 eV (3%), and bound every complex a little too weakly.", "charges_and_bond_orders": "Charges, Wiberg's bond orders (both in intrinsic atomic orbitals) and frontier levels are ωB97M-V's in SMD. Atoms are numbered by their lines in that point's own structure, and angles are in degrees.", "free_energies": "A free energy adds to each method's energy the zero-point and thermal terms of a rigid rotor and harmonic oscillator, with Grimme's free-rotor entropy for soft modes, at 1 mol/L. Each state is the lowest arrangement that was found for it, with no symmetry number or entropy of conformers, so values are for one bond. Changes of conformer and of hydrogen bonds, the moves of protons away from an intermediate's centre or within the reactants' and products' complexes, and a metal's uptake of water are all taken to be fast.", "barriers_and_rates": "The barrier is the largest rise in free energy along the path, from the separate reactants, their complex, or any intermediate that is reached before that rise's top. B3LYP-D4, with estimated thermal terms, judges which minima off the path are so reached. But where such a minimum seemed deep enough to raise the barrier, and its way in lay within about 30 kJ/mol of that top, ωB97M-V at 25 °C settles it for all methods. Every method's barrier is along the path that is lowest by ωB97M-V, which needn't be its own lowest. Rates are Eyring's, with no tunnelling or recrossing. The continuum is that of pure water at 25 °C at every temperature, which is a rough stand-in for a hot or concentrated bath, and its own entropy is counted in the energy. Bringing molecules together costs a gas's entropy here, so a barrier from the separate reactants probably grows too fast with temperature, by roughly 15 kJ/mol in 100 K, and these rates give no reliable activation energy."}, "known_errors": "These calculations missed their check against measurements, in every method. On 31 measured rates of molecules in water, ωB97M-V's barriers are 13 kJ/mol (17%) off on average, which is over a hundredfold in rate. It orders 49 of 53 clearly different pairs of molecules' rates rightly, but its differences are about as far off as the measured ones are large. Against 19 etch rates of Si, Ge and their compounds, each taken as one site's barrier, it's 27 kJ/mol (30%) off, and orders only 16 of 21 clear pairs rightly, so it doesn't predict selectivities. Its 22 activation energies are 30 kJ/mol (51%) too low on average. No molecule tested an oxidation, fluoride's attack on Si, or any bond of Si or Ge but Si–O, and nothing tested HfO₂, ZrO₂, a low-k film or any III–V compound but AlN. For Si–Si and Si–H bonds, ωB97M-V's barriers are 4 kJ/mol (5%) off on average against five etch rates of silicon, in baths with no oxidant. The continuum alone hydrates a small ion too weakly, so with few waters the separate reactants lie too high, by tens of kJ/mol where there are none, and the levels above them are too low. The barrier can still be much higher, with so little water to carry a proton or hydrate the group that leaves. In our own tests, three new searches in place of the one, with an earlier and less thorough way of following them up, moved 102 barriers by 4 kJ/mol (6%) on average, 13 of them by over 10, and by at most 26. Converging and vibrating the structures again in a triple-zeta basis on every atom moved 21 smaller cases' barriers by 1.2 kJ/mol (1.4%) on average, and by at most 4. The forces leave out the grid's response. Adding it, on a finer grid, moved 34 structures' free energies by 0.3 kJ/mol on average (0.4% of a typical barrier), and by at most 3.", "separate_reactants": {"about": "The zero of every level is the cluster alone at 1 mol/L, and the etchant together with its waters at 1 mol/L, each in the continuum.", "cluster": {"centre": "Si2", "centre's_charge": 0.2, "centre's_neighbours": [{"atoms": "Si2–H7", "group": "H, which leaves", "length_ang": 1.489, "bond_order": 0.96, "charge": -0.11}, {"atoms": "Si2–Si1", "group": "SiH₃", "length_ang": 2.347, "bond_order": 1.01, "charge": 0.4, "angle_from_the_leaving_atom": 110}, {"atoms": "Si2–Si3", "group": "SiH₃", "length_ang": 2.348, "bond_order": 1.01, "charge": 0.4, "angle_from_the_leaving_atom": 110}, {"atoms": "Si2–H8", "group": "H", "length_ang": 1.489, "bond_order": 0.96, "charge": -0.11, "angle_from_the_leaving_atom": 108}], "highest_filled_eV": -9.796, "lowest_empty_eV": 1.121}, "etchant_with_its_waters": {"molecules": "HF₂⁻ + H₂O", "highest_filled_eV": -11.22, "imaginary_modes_counted_as_real_per_cm": ["16i"]}}, "mechanism": "associative: the centre takes a new group, and the bond breaks afterwards", "lowest_path_found": [{"point": "the reactants' complex", "molecules": "Si₃H₈ + HF₂⁻ + H₂O", "free_energy_at_25_C_kJ_per_mol": {"ωB97M-V": 33.8, "PBE0-D3(BJ)": 35.9, "r²SCAN-D4": 32.4, "LC-ωPBE-D3(BJ)": 35.7, "CCSD(T)": 35.8, "ωB97M-V in C-PCM": 37.7}, "energy_without_thermal_terms_by_ωB97M-V_kJ_per_mol": -14.3, "centre": "Si2", "centre's_charge": 0.2, "centre's_neighbours": [{"atoms": "Si2–H4", "group": "H, which leaves", "length_ang": 1.486, "bond_order": 0.96, "charge": -0.11}, {"atoms": "Si2–Si1", "group": "SiH₃", "length_ang": 2.347, "bond_order": 1.01, "charge": 0.39, "angle_from_the_leaving_atom": 110}, {"atoms": "Si2–Si3", "group": "SiH₃", "length_ang": 2.347, "bond_order": 1.01, "charge": 0.4, "angle_from_the_leaving_atom": 111}, {"atoms": "Si2–H11", "group": "H", "length_ang": 1.491, "bond_order": 0.96, "charge": -0.12, "angle_from_the_leaving_atom": 108}]}, {"point": "saddle 1", "what": "Between the two ends of its descents, Si2–F5 forms.", "unstable_mode_per_cm": "90i", "that_mode_mostly_changes": ["Si2–F5"], "free_energy_at_25_C_kJ_per_mol": {"ωB97M-V": 66.0, "PBE0-D3(BJ)": 70.6, "r²SCAN-D4": 65.3, "LC-ωPBE-D3(BJ)": 74.0, "CCSD(T)": 75.3, "ωB97M-V in C-PCM": 64.7}, "energy_without_thermal_terms_by_ωB97M-V_kJ_per_mol": 12.9, "centre": "Si2", "centre's_charge": 0.32, "centre's_neighbours": [{"atoms": "Si2–H4", "group": "H, which leaves", "length_ang": 1.539, "bond_order": 0.83, "charge": -0.24}, {"atoms": "Si2–Si1", "group": "SiH₃", "length_ang": 2.34, "bond_order": 0.99, "charge": 0.39, "angle_from_the_leaving_atom": 95}, {"atoms": "Si2–Si3", "group": "SiH₃", "length_ang": 2.34, "bond_order": 0.99, "charge": 0.38, "angle_from_the_leaving_atom": 95}, {"atoms": "Si2–F5", "group": "F", "length_ang": 2.177, "bond_order": 0.16, "charge": -0.72, "hydrogen_bonds_accepted": 1, "angle_from_the_leaving_atom": 178}, {"atoms": "Si2–H11", "group": "H", "length_ang": 1.485, "bond_order": 0.94, "charge": -0.14, "angle_from_the_leaving_atom": 98}]}, {"point": "intermediate 1", "what": "an adduct", "molecules": "Si₃H₈F⁻ + HF + H₂O", "free_energy_at_25_C_kJ_per_mol": {"ωB97M-V": 61.1, "PBE0-D3(BJ)": 67.0, "r²SCAN-D4": 60.6, "LC-ωPBE-D3(BJ)": 70.9, "CCSD(T)": 70.3, "ωB97M-V in C-PCM": 60.3}, "energy_without_thermal_terms_by_ωB97M-V_kJ_per_mol": 5.0, "centre": "Si2", "centre's_charge": 0.37, "centre's_neighbours": [{"atoms": "Si2–H4", "group": "H, which leaves", "length_ang": 1.49, "bond_order": 0.93, "charge": -0.15}, {"atoms": "Si2–Si1", "group": "SiH₃", "length_ang": 2.342, "bond_order": 0.98, "charge": 0.36, "angle_from_the_leaving_atom": 120}, {"atoms": "Si2–Si3", "group": "SiH₃", "length_ang": 2.342, "bond_order": 0.98, "charge": 0.36, "angle_from_the_leaving_atom": 120}, {"atoms": "Si2–F5", "group": "F", "length_ang": 1.999, "bond_order": 0.22, "charge": -0.69, "hydrogen_bonds_accepted": 1, "angle_from_the_leaving_atom": 84}, {"atoms": "Si2–H11", "group": "H", "length_ang": 1.559, "bond_order": 0.79, "charge": -0.27, "angle_from_the_leaving_atom": 95}]}, {"point": "held point 1", "what": "No clearly lower saddle was found for this part, in which Si2–H4 breaks, while H15 moves from F6 to H4. So B3LYP-D4 held that bond at a series of lengths, and relaxed each structure from its neighbour, starting from an arrangement that the learned potential had searched for. This is that scan's highest point.", "scan's_lengths_ang": [1.62, 1.76, 1.91, 2.09, 2.26], "scan's_B3LYP-D4_energies_above_a_minimum_with_the_bond_whole_kJ_per_mol": [16.4, 18.5, 23.6, 30.4, 29.5], "free_energy_at_25_C_kJ_per_mol": {"ωB97M-V": 80.4, "PBE0-D3(BJ)": 83.3, "r²SCAN-D4": 73.2, "LC-ωPBE-D3(BJ)": 86.8, "CCSD(T)": 92.4, "ωB97M-V in C-PCM": 83.9}, "energy_without_thermal_terms_by_ωB97M-V_kJ_per_mol": 41.7, "centre": "Si2", "centre's_charge": 0.64, "centre's_neighbours": [{"atoms": "Si2–H4", "group": "H₂, which leaves", "length_ang": 2.089, "bond_order": 0.17, "charge": -0.23}, {"atoms": "Si2–Si1", "group": "SiH₃", "length_ang": 2.345, "bond_order": 0.97, "charge": 0.37, "angle_from_the_leaving_atom": 75}, {"atoms": "Si2–Si3", "group": "SiH₃", "length_ang": 2.345, "bond_order": 0.97, "charge": 0.38, "angle_from_the_leaving_atom": 75}, {"atoms": "Si2–F5", "group": "F", "length_ang": 1.697, "bond_order": 0.49, "charge": -0.61, "hydrogen_bonds_accepted": 1, "angle_from_the_leaving_atom": 177}, {"atoms": "Si2–H11", "group": "H", "length_ang": 1.48, "bond_order": 0.93, "charge": -0.14, "angle_from_the_leaving_atom": 83}], "other_imaginary_modes_counted_as_real_per_cm": ["7i"]}, {"point": "the products' complex", "molecules": "Si₃H₇F₂⁻ + H₂ + H₂O", "free_energy_at_25_C_kJ_per_mol": {"ωB97M-V": -48.8, "PBE0-D3(BJ)": -26.1, "r²SCAN-D4": -42.2, "LC-ωPBE-D3(BJ)": -34.2, "CCSD(T)": -40.4, "ωB97M-V in C-PCM": -47.8}, "energy_without_thermal_terms_by_ωB97M-V_kJ_per_mol": -83.1, "centre": "Si2", "centre's_charge": 0.82, "centre's_neighbours": [{"atoms": "Si2–H4", "group": "H₂, which leaves", "length_ang": 3.827, "bond_order": 0, "charge": 0.0}, {"atoms": "Si2–Si1", "group": "SiH₃", "length_ang": 2.353, "bond_order": 0.95, "charge": 0.33}, {"atoms": "Si2–Si3", "group": "SiH₃", "length_ang": 2.352, "bond_order": 0.95, "charge": 0.33}, {"atoms": "Si2–F5", "group": "F", "length_ang": 1.875, "bond_order": 0.34, "charge": -0.67, "hydrogen_bonds_accepted": 1}, {"atoms": "Si2–F6", "group": "F", "length_ang": 1.762, "bond_order": 0.43, "charge": -0.69, "hydrogen_bonds_accepted": 0}, {"atoms": "Si2–H11", "group": "H", "length_ang": 1.488, "bond_order": 0.9, "charge": -0.18}]}], "barrier": {"at_25_C_kJ_per_mol": {"ωB97M-V": 80.4, "PBE0-D3(BJ)": 83.3, "r²SCAN-D4": 73.2, "LC-ωPBE-D3(BJ)": 86.8, "CCSD(T)": 92.4, "ωB97M-V in C-PCM": 83.9}, "range_over_the_methods_kJ_per_mol": 19.2, "that_range_as_percent_of_ωB97M-V's_barrier": 24, "by_ωB97M-V_it_runs": "from the separate reactants to held point 1", "its_parts_by_ωB97M-V_kJ_per_mol": {"energy_in_a_vacuum": 11.3, "the_continuum": 30.4, "zero_point_energy": -2.5, "thermal_enthalpy": 4.0, "minus_T_times_entropy": 37.2}, "the_same_rise_by_the_structures'_B3LYP-D4_kJ_per_mol": 91.3}, "rates": [{"celsius": 25, "barrier_by_ωB97M-V_kJ_per_mol": 80.4, "log10_of_the_rate_per_second_with_1_mol_per_L_of_etchant": {"ωB97M-V": -1.3, "PBE0-D3(BJ)": -1.8, "r²SCAN-D4": 0.0, "LC-ωPBE-D3(BJ)": -2.4, "CCSD(T)": -3.4, "ωB97M-V in C-PCM": -1.9}, "log10_of_the_dilute_rate_constant_from_the_separate_reactants_by_ωB97M-V_L_per_mol_s": -1.3}, {"celsius": 80, "barrier_by_ωB97M-V_kJ_per_mol": 87.7, "log10_of_the_rate_per_second_with_1_mol_per_L_of_etchant": {"ωB97M-V": -0.1, "PBE0-D3(BJ)": -0.5, "r²SCAN-D4": 1.0, "LC-ωPBE-D3(BJ)": -1.0, "CCSD(T)": -1.9, "ωB97M-V in C-PCM": -0.6}}], "net_reaction": {"about": "That bond's reaction with the neutral reagent, between separate molecules in the continuum with no explicit water, each at 1 mol/L but for water, which is pure. Against eight measured equilibria, ωB97M-V's net reactions are 28 kJ/mol (109%) too favourable for the four in which HF replaces a borate's OH, and 6 (47%) off on average for the rest. Against the NBS tables (Wagman et al., J. Phys. Chem. Ref. Data 11, Suppl. 2, 1982), ωB97M-V in SMD hydrates a lone HF 14 kJ/mol (43%) too weakly, and a water 4 kJ/mol (16%) too strongly, which by itself makes the side with HF too high.", "smiles": "F + [SiH3][SiH2][SiH3] >> F[SiH]([SiH3])[SiH3] + [H][H]", "free_energy_at_25_C_kJ_per_mol": {"ωB97M-V": -73.3, "PBE0-D3(BJ)": -63.7, "r²SCAN-D4": -78.0, "LC-ωPBE-D3(BJ)": -67.9, "CCSD(T)": -70.8, "ωB97M-V in C-PCM": -77.9}, "energy_without_thermal_terms_by_ωB97M-V_kJ_per_mol": -69.1}, "starts_in_the_search": 32588, "doubts": ["Some of these results are doubtful; see the notes after them."], "series": ["Si–H, with H or SiH₃ on the centre, in which what changes is the number of SiH₃ groups on the centre", "MH–H with two M′H₃ groups, in which what changes is the elements M and M′", "SiH(SiH₃)₂–H with each etchant"], "structures_ang": {"the separate cluster": ["Si 0.111 -1.782 0.814", "Si -0.860 0.305 0.353", "Si 0.521 1.559 -1.073", "H 0.327 -2.533 -0.451", "H 1.427 -1.596 1.481", "H -0.759 -2.597 1.703", "H -2.189 0.105 -0.289", "H -1.071 1.049 1.626", "H -0.070 2.893 -1.359", "H 0.709 0.839 -2.360", "H 1.854 1.757 -0.445"], "the reactants' complex": ["Si 1.305 -1.586 -0.928", "Si 0.711 -0.496 1.064", "Si 1.367 1.756 0.984", "H -0.750 -0.617 1.307", "F -1.940 0.994 -1.274", "F -2.147 2.224 0.659", "O -2.436 -1.585 -1.145", "H 0.753 -0.871 -2.107", "H 0.816 -2.990 -0.949", "H 2.788 -1.608 -1.052", "H 1.416 -1.157 2.198", "H 0.900 2.407 -0.266", "H 0.853 2.521 2.150", "H 2.855 1.821 1.008", "H -2.042 1.652 -0.234", "H -2.215 -1.853 -0.242", "H -2.235 -0.613 -1.172"], "saddle 1": ["Si -0.099 0.615 2.252", "Si 0.179 -1.368 1.042", "Si -1.200 -1.737 -0.812", "H -0.674 -2.217 2.001", "F 1.460 -0.210 -0.284", "F 1.438 2.239 -3.561", "O 0.398 1.726 -1.434", "H 0.373 1.866 1.598", "H -1.546 0.803 2.563", "H 0.602 0.522 3.567", "H 1.445 -2.134 1.172", "H -0.768 -1.125 -2.097", "H -2.567 -1.218 -0.512", "H -1.355 -3.202 -1.056", "H 1.015 2.030 -2.663", "H 0.455 2.474 -0.821", "H 0.842 0.937 -0.955"], "intermediate 1": ["Si 1.140 0.886 -1.567", "Si -0.796 -0.404 -1.298", "Si -0.849 -2.017 0.399", "H -2.027 -0.084 -2.075", "F -1.523 0.949 -0.019", "F 1.805 0.073 2.160", "O -0.175 1.497 2.067", "H 2.341 0.040 -1.305", "H 1.270 2.102 -0.716", "H 1.262 1.345 -2.984", "H -0.269 -1.455 -2.322", "H -1.841 -3.084 0.066", "H 0.475 -2.699 0.483", "H -1.184 -1.543 1.772", "H 0.994 0.664 2.106", "H 0.091 2.427 1.994", "H -0.715 1.303 1.238"], "held point 1": ["Si 1.783 0.278 0.757", "Si -0.231 0.757 -0.345", "Si -1.549 -1.095 -0.921", "H 0.912 -0.318 -1.726", "F -1.149 1.550 0.841", "F 1.549 0.445 -3.745", "O -1.491 0.027 3.211", "H 1.749 0.736 2.175", "H 2.929 0.944 0.084", "H 2.021 -1.189 0.754", "H -0.154 1.822 -1.370", "H -1.898 -1.068 -2.366", "H -2.819 -1.129 -0.142", "H -0.802 -2.349 -0.640", "H 1.156 0.017 -2.534", "H -1.429 0.620 2.440", "H -0.577 -0.048 3.527"], "the products' complex": ["Si -1.889 -0.004 0.738", "Si 0.112 1.232 0.673", "Si 1.755 0.688 -0.921", "H -1.139 -0.164 -2.663", "F 0.844 -0.152 1.705", "F -0.565 2.560 -0.267", "O 1.016 -2.775 1.188", "H -3.036 0.626 0.022", "H -2.334 -0.238 2.144", "H -1.692 -1.355 0.136", "H 0.448 2.147 1.797", "H 1.594 -0.718 -1.388", "H 3.126 0.777 -0.336", "H 1.750 1.551 -2.138", "H 0.327 -2.949 0.530", "H -1.264 0.582 -2.585", "H 0.946 -1.808 1.363"]}, "notes_on_the_results": {"doubts": ["The highest point of the climb is held point 1, and no saddle, so the barrier is only a rough one."]}, "run_times": ["search by a learned potential (OrbMol-v2) plus a model of solvation, 7 runs (6 to 17 atoms): 21 to 1,376 s each on 16 vCPUs (AMD EPYC, Intel Xeon).", "convergence of saddles, with the descents to their ends, by B3LYP-D4 in C-PCM water, in PySCF, 8 runs (17 atoms): 382 to 2,134 s each on 4 vCPUs (AMD EPYC).", "relaxation of the lowest candidates by B3LYP-D4 in C-PCM water, in PySCF, 12 runs (2 to 17 atoms): 12 to 311 s each on 4 vCPUs (AMD EPYC).", "vibrations by B3LYP-D4 in C-PCM water, in PySCF, 6 runs (17 atoms): 152 to 257 s each on 16 vCPUs (AMD EPYC, Intel Xeon).", "def2-TZVPD single points in PySCF, in four functionals in SMD water, and in ωB97M-V also in C-PCM and a vacuum, 13 runs (2 to 17 atoms): 5 to 275 s each on 4 vCPUs (AMD EPYC).", "relaxed scan of a bond by B3LYP-D4 in C-PCM water, in PySCF (17 atoms): 260 s on 4 vCPUs (AMD EPYC).", "vibrations by B3LYP-D4 in C-PCM water, in PySCF, 7 runs (2 to 11 atoms): 4 to 182 s each on 4 vCPUs (AMD EPYC).", "search by a learned potential (OrbMol-v2) plus a model of solvation, 3 runs (2 to 6 atoms): 11 to 308 s each on 4 vCPUs (AMD EPYC)."]}